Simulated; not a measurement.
{"formula": "Ba3Bi2O7", "space_group": "I4/mmm", "property": "optical response and colour of a metal", "method": {"name": "r²SCAN", "program": "dft", "known_error": "In our tests on 21 metals, its reflectance near 633 nm missed the measured one by 4 percentage points in the median, but by 19 to 28 in copper, TiN and AuAl₂, and in an earlier test by 38 in VN."}, "notes": ["The spectrum is that of independent particles, without local fields or spin–orbit coupling. The free electrons' damping isn't calculated, but taken as 0.1 eV. The transitions between bands are smeared by 0.1 eV, and their lifetimes, which would smooth peaks and dips, are left out.", "A reflectance is a flat surface's at normal incidence, and the colour is that of its mirror reflection in daylight. They and ε are means over polarisations. The film is free-standing and has that mean ε, and the sunlight is AM1.5G. The sphere is far smaller than the wavelength, and a value for a range is a mean over photon energy. The dip is the lowest clear local minimum from 390 to 750 nm, and its place is only rough.", "The lowest plasmon is taken as the first energy at which ε₁ rises through zero with an ε₂ under 2, or under 5 if that zero is sharp. The strongest peak of energy loss can lie far higher."], "caution": "Some of these results are doubtful; see the notes after them.", "values": {"unscreened_plasma_energy_of_free_electrons_eV": 2.89, "least_unscreened_plasma_energy_over_polarisations_eV": 0.07, "polarisation_of_plasmon_and_onset": "across c", "lowest_plasmon_eV": 1.61, "interband_onset_eV": 2.74, "width_of_clear_window_above_plasmon_eV": 1.13, "reflectance_percent": {"450 nm": 15, "550 nm": 9, "633 nm": 4, "650 nm": 3}, "permittivity_at_633_nm": {"ε1": 2.3, "ε2": 0.11}, "dip_in_reflectance": {"wavelength_nm": 700, "reflectance_percent": 2}, "interband_ε2": {"0.5 eV": 0.0, "0.75 eV": 0.81, "1 eV": 11, "1.25 eV": 1.5, "1.5 eV": 0.0, "2 eV": 0.0, "3 eV": 1.9, "5 eV": 3.1}, "colour_CIELAB": {"L*": 35, "a*": -6, "b*": -16, "C*": 17}, "sunlight_absorbed_by_an_opaque_piece_percent": 62, "daylight_through_a_10_nm_film_percent": 95, "width_of_hyperbolic_range_eV": 0.59, "absorption_of_a_small_sphere_in_water_um2_per_um3": {"400 to 700 nm": 3.3, "700 to 1350 nm": 28}, "mean_interband_ε2_from_800_to_2500_nm": 3.2}, "structure": {"cell": {"a": 4.376, "c": 22.163}, "sites": [["Ba", "2a", 0, 0, 0], ["Ba", "4e", 0, 0, 0.186], ["Bi", "4e", 0, 0, 0.3998], ["O", "2b", 0, 0, 0.5], ["O", "4e", 0, 0, 0.3006], ["O", "8g", 0, 0.5, 0.0987]], "relaxed_in": "r²SCAN", "starting_structure": "a calculated one from the Alexandria database"}, "ground_state": {"method": "r²SCAN", "program": "dft", "energy_above_hull_meV_per_atom": 21, "magnetic_order": "none"}, "notes_on_the_results": {"notes": ["The free electrons' plasma energy is 2.89 eV (3.5 across c and 0.1 along c). The plasmon is given for light polarised across c, where the crystal conducts best. With the transitions between bands, the lowest plasmon lies at 1.61 eV, where that polarisation's ε₁ rises through zero and ε₂, with the free electrons' part, is 0.30. By axis, the lowest plasmons are: 1.61 eV across c and 1.52 eV along c.", "Up to 8 eV, the mean ε₂ of the transitions between bands has local peaks of 11 at 1.0 eV, 2.0 at 3.2 eV and 4.8 at 7.1 eV. For light polarised across c, the ε₂ of the transitions between bands first reaches 1 at 2.74 eV. It stays under 1 from the plasmon up to 2.74 eV, which is a clear window of 1.13 eV.", "At 633 nm, depending on the polarisation, it reflects 2% across c and 9% along c, a contrast of 7 points.", "Between 0.5 and 5 eV, a small sphere of it in water absorbs with its most prominent peak at 1.37 eV, where its cross-section for each volume is 204 μm² per μm³ and ε is −3.7 + 0.16i for the polarisation that absorbs most. The sphere's plasmon needs ε₁ near −3.5 and a small ε₂.", "From 0.3 eV, the lowest energy that is looked at, to 0.89 eV the crystal is hyperbolic: ε₁ is negative for one polarisation and positive for another, and in both larger in size than ε₂. The loss matters least at 0.77 eV, where ε is −16 + 2.7i across c and 25 + 4.0i along c. Its upper end is set by the positive ε₁, and just beyond it ε is 25 + 26i along c.", "Along the direction that has next to no free electrons, ε₁ is negative near 1.3 eV, just above a strong transition between bands. Local fields would move that resonance up, and its lifetime, which the smearing here gives no far tail, would weaken it. So a contrast, a colour or a hyperbolic range that rests on it is unreliable.", "The remaining notes are on the crystal's structure and ground state.", "The crystal lies 21 meV per atom above another structure of this formula, one built by analogy with a form of Ba₃Sn₂O₇, in space group P2_1/m.", "By the formula's charges, its Bi has a partly filled s shell, so in the real crystal those ions may split into two valences and open a gap. In our tests BaBiO₃, SrBiO₃ and BiO₂ were metals with one Bi site, but had gaps in lower forms with two."]}, "run_times": {"this_property": ["r²SCAN single point with independent-particle optics (12 atoms, 288 k-points, 78 empty bands): 20 min on 4 vCPUs (AMD EPYC)."]}}